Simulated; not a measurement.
{"formula": "Hf2TiAuN", "space_group": "P4/mmm", "property": "a calculation that gave no result", "of": {"calculation": "magnetocrystalline anisotropy", "settings": {"functional": "r2SCAN", "self-consistent": false}}, "method": {"name": "magnetocrystalline anisotropy, for the crystal as relaxed in r²SCAN", "program": "dft"}, "notes": ["The remaining notes are on the crystal's structure and ground state.", "r²SCAN can give a metal moments that are too large, or that the real one lacks, and can choose the wrong order."], "structure": {"cell": {"a": 4.413, "c": 4.091}, "sites": [["Hf", "2e", 0, 0.5, 0.5], ["Ti", "1a", 0, 0, 0], ["Au", "1c", 0.5, 0.5, 0], ["N", "1b", 0, 0, 0.5]], "relaxed_in": "r²SCAN", "starting_structure": "a calculated one from the Alexandria database"}, "ground_state": {"method": "r²SCAN", "program": "dft", "energy_above_hull_meV_per_atom": 42, "magnetic_order": "antiferromagnetic"}, "notes_on_the_results": {"notes": ["The anisotropy is not settled, since the spins' response to spin–orbit coupling could not be solved."]}, "run_times": {"this_calculation": ["r²SCAN single point with force-theorem magnetic anisotropy, stopped by an error (10 atoms, 216 k-points, spin-polarised): 39 s on 16 vCPUs (AMD EPYC)."]}}